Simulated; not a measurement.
{"formula": "RbTlSnCl6", "space_group": "P-31c", "property": "Mössbauer parameters", "of": {"nucleus": "119Sn"}, "method": {"name": "r²SCAN+rVV10", "program": "dft", "known_error": "In our tests its isomer shifts missed 27 measured ones by 0.12 mm/s on average, and its splittings were typically a quarter off, and too large for tin(II)."}, "notes": ["The parameters are for atoms at rest. Velocities are for the γ ray of 23.87 keV. The splitting has the sign of eQVzz, for the excited level's tabulated quadrupole moment Q of −132 mb (Stone, IAEA, INDC(NDS)-0833, 2021).", "The isomer shift is against CaSnO₃ or SnO₂, from the density at the nucleus by a straight line that is fitted to the measured shifts of 27 sites. How well it ranks similar crystals hasn't been tested.", "Spin–orbit coupling is left out, which can move the gradients at and beside Tl and Sn. In our tests it moved some heavy elements' by next to nothing, and Bi's in Bi₂Se₃ by over half.", "The remaining notes are on the crystal's structure and ground state.", "Without spin–orbit coupling, the gap in r²SCAN+rVV10 of a halide of Tl or Pb is typically about 10% too narrow."], "values": {"sites": {"Sn": {"isomer_shift_mm_per_s": 0.69, "quadrupole_splitting_mm_per_s": -0.03, "Vzz_1e21_V_per_m2": 0.36, "asymmetry": 0, "Vzz_axis": "along c"}}}, "structure": {"cell": {"a": 7.779, "c": 10.906}, "sites": [["Rb", "2c", "1/3", "2/3", 0.25], ["Tl", "2b", 0, 0, 0], ["Sn", "2d", "2/3", "1/3", 0.25], ["Cl", "12i", 0.0794, 0.4054, 0.6206]], "relaxed_in": "r²SCAN+rVV10", "starting_structure": "a calculated one from the Alexandria database"}, "ground_state": {"method": "r²SCAN+rVV10", "program": "dft", "energy_above_hull_meV_per_atom": 92, "magnetic_order": "none"}, "notes_on_the_results": {"notes": ["By Löwdin's projections, Sn's valence shell holds 1.05 s and 1.76 p electrons, of which the p orbital along the axis of Vzz holds 0.58 electrons, and the two across it 0.59 each on average. These counts move charge from anions to cations, so they compare only between sites with like neighbours, and to about 0.03 electron. In our tests an imbalance of under 0.2 electron followed the gradient poorly. In a few test crystals an s electron was worth about +3.6 mm/s of shift, and a p electron −0.4."]}, "run_times": {"this_property": ["r²SCAN+rVV10 single point with electric field gradients (18 atoms, 81 k-points): 11 s on 16 vCPUs (Intel Xeon).", "r²SCAN+rVV10 single point (18 atoms, 81 k-points): 21 s on 16 vCPUs (Intel Xeon).", "Together these used 8.5 vCPU-minutes."]}}